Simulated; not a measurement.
{"property": "binding of a point defect to a dislocation", "host": "Ge", "host_structure": "diamond-cubic", "dislocation": "perfect screw dislocation", "burgers_vector": "1/2⟨110⟩, 4.02 Å long", "line": "⟨110⟩", "form": "glide set, reconstructed with a double period, which in r²SCAN lies 0.06 eV/Å above the lowest form found", "defect": "interstitial H", "series": ["Interstitials at the perfect screw dislocation (glide set) in Ge, by defect", "Interstitial H at the dislocations of Ge, by dislocation", "Interstitial H at the perfect screw dislocation (glide set) in diamond-cubic elements, by host"], "definition": "The defect's energy in the perfect crystal less that at its best place found at the core, each over the same cell without it, so that a positive value means attraction. The defect is defined by the atoms added and removed, and may take any shape. The main value has the Fermi level 48% of the way up each method's own gap, which is about as near to the middle as the clean cores stay neutral in HSE06, and on each side the charge that HSE06 makes stable there, among those found. The cores' own bands keep their filling.", "cell": "A periodic cell of 576 atoms, 16.1 Å long along the line, has two straight dislocations of opposite sign. Each lies 20 Å from the nearest other, and the cell was strained to cancel its mean stress, except along the line. They were begun undissociated, and the cell is too small for widely split partials. One dislocation takes the defect.", "method": "Plane-wave PAW DFT in our DFT code, at 0 K, with no vibrations or spin–orbit coupling. Every run has a cutoff of 330 eV (the middle of its fade, and below the program's default for many elements), with our DFT code's larger frozen core for Ge, and Gaussian smearing of 0.01 eV. r²SCAN relaxed the structures, at its own lattice. The values in HSE06 and a dielectric-dependent r²SCAN hybrid (5.6% exact exchange, which is 1/ε∞ in r²SCAN) are single points on those. Each supercell's energy follows our DFT code's search for lower electronic states, magnetic ones included. The reference is a perfect supercell of 576 atoms with the same length along the line. Forces are under 0.02 eV/Å, at the k-point (¼, ¼, ¼). Charged cells have Kumagai and Oba's correction, with r²SCAN's static permittivity (a mean of 17.7), and the two cells are aligned by the potential at the atoms farthest from the cores. A charge counts only where our own test finds its carriers bound to the defect, and not spread through the cell or along a core. A carrier that only a hybrid's own relaxation would trap is missed.", "search": "At the core the learned potential PET-MAD made 96 relaxations, from unlike hollows and other places and from random leaps. At each charge of the main search another learned potential relaxed 76 starts. DFT relaxed 13 structures: the lowest of those, and at other charges its own lowest. The perfect crystal was searched likewise, with 7 in DFT.", "known_errors": "This kind of calculation missed its small check against measurements. In Si, r²SCAN binds neutral O 44% and neutral B 90% more strongly than measured, and neutral Au 53% more weakly, though measurements average over sites. A weaker check of sites, mostly against images of nitride alloys, passed with 9 of 10: in eight cases in GaN, AlN and diamond (four from one experiment) r²SCAN puts the solute on the observed side of the core, as its size alone would, and in GaN it picks the dislocation that gathers more Al, but not the one that gathers more Mg. Binding energies in other hosts, and the charge levels, are unchecked. In 15 repeats, a cell with 1.8 times the atoms changed r²SCAN's binding by 0.025 eV (3%) on average, and by up to 0.08 eV (20%) for a charged dopant in GaAs. In 5, a longer line changed it by 0.016 eV (1%) on average. In 29 random cases, two searches from different seeds, one twice as wide and neither with exchanges of atoms, gave main values within 0.05 eV in 25. For a vacancy and an interstitial in SiC they differed by 0.6 and 0.7 eV (19 and 66%). In 6 cases the energy at some charge differed by over 0.1 eV, so the other charges and the levels are less sure. On 67 bindings in 14 semiconductors, r²SCAN in VASP differed by 0.024 eV (2%) on average, and at most by 0.18 eV (43%), for Cu in InP. That leaves out five in which VASP ended in another spin state, and those in which it gave no value. In 58 tests of r²SCAN, PBEsol and RPBE on small cells, these settings gave forces within 0.5% of those at 600 eV with the default cores.", "doubts": ["Some of these results are doubtful; see the notes after them."], "charge": {"at_the_core": 0, "in_the_perfect_crystal": 1}, "binding_energy_eV": {"r²SCAN": 0.86, "HSE06": 0.84, "dielectric-dependent r²SCAN hybrid": 0.88}, "agreement": "All find attraction. They span 0.04 eV, or 5% of their mean size.", "by_charge": {"+1": {"r²SCAN at the core": "2 Ge at 1.78–1.81 Å, 0.0 μB", "r²SCAN in the perfect crystal": "2 Ge at 1.66 Å, 0.0 μB", "binding_eV": {"r²SCAN": 0.78, "HSE06": 0.75}}, "0": {"r²SCAN at the core": "2 Ge at 1.77–1.79 Å, 1.0 μB", "r²SCAN in the perfect crystal": "2 Ge at 1.67 Å, 1.0 μB, and metastable, as freeing carriers to a band gains 0.10 eV"}, "−1": {"r²SCAN at the core": "1 Ge at 1.57 Å, 0.0 μB", "r²SCAN in the perfect crystal": "1 Ge at 1.66 Å, 0.0 μB", "binding_eV": {"r²SCAN": 1.03, "HSE06": 1.03}}, "−3": {"r²SCAN at the core": "leaves electrons in a band", "r²SCAN in the perfect crystal": "leaves electrons in a band"}}, "charge_levels": {"about": "Transitions between the charges that count, in eV above the perfect crystal's valence edge, so with no shallow, hydrogen-like ones. HSE06 has only the charges that r²SCAN makes stable in or near its gap, at the core or in the crystal. The core's are given only within the window in which the clean core stays neutral, as judged by the clean array's bands and by opening a bond to trap two carriers.", "r²SCAN": {"crystal's_gap": 0.34, "in_the_perfect_crystal": {"+1/−1": 0.29}, "window": [0.05, 0.15], "at_the_core": {"+1/0": 0.09}, "binding_eV_with_the_Fermi_level_at_the_window's_ends": [0.78, 0.85]}, "HSE06": {"crystal's_gap": 0.77, "in_the_perfect_crystal": {"+1/−1": 0.47}, "window": [0.17, 0.42], "at_the_core": {"+1/0": 0.28, "0/−1": 0.38}, "binding_eV_with_the_Fermi_level_at_the_window's_ends": [0.75, 0.93]}}, "by_place": {"about": "r²SCAN's binding at each unlike place that it relaxed, with the charge +1 there and in the perfect crystal.", "columns": ["x from the core's middle (Å)", "y", "the clean site's volume (% over the crystal's)", "nearest atoms", "binding (eV)"], "rows": [[0.6, -0.4, 3.5, "2 Ge at 1.78–1.81 Å", 0.78], [2.1, 3.1, 2.0, "2 Ge at 1.74–1.79 Å", 0.55], [-2.8, -1.6, 3.2, "2 Ge at 1.68–1.73 Å", 0.36], [-0.8, 1.6, 2.6, "2 Ge at 1.68–1.74 Å", 0.36], [3.5, 0.1, 1.6, "2 Ge at 1.69–1.72 Å", 0.25]]}, "structures_in_r²SCAN": {"about": "Of the main states. Atoms are given in Å from the guest, with z along the line, and at the core y normal to {111}. The crystal's nearest neighbours are 2.46 Å apart. An interstitial's clean site is the six nearest atoms of the clean cell. A Löwdin charge depends on its basis, and suits only a comparison of the two places.", "clean_core": {"period_ang": 8.03, "in_8.03_ang_of_line": {"rings_of_3_4_5_or_7_atoms": {"5": 4, "7": 8}, "atoms_without_their_four_usual_neighbours": {}}, "shortest_and_longest_bonds_ang": {"Ge–Ge": [2.4, 2.64]}, "least_and_greatest_bond_angle_deg": [92, 126]}, "at_the_core": {"ang_from_the_core's_middle": 0.7, "clean_site's_Voronoi_volume_percent_over_the_crystal's": 3.5, "electron's_potential_energy_at_the_clean_site_over_the_far_atoms'_eV": 0.02, "nearest_atoms": "2 Ge at 1.77–1.79 Å", "host_atoms_that_moved_over_0.3_bonds": 0, "Lowdin_charge_e": -0.04, "moment_added_to_the_cell_muB": 1.0, "guest's_Hirshfeld_moment_muB": 0.02, "atoms": ["H 0.00 0.00 0.00", "Ge -0.32 0.23 1.72", "Ge -0.31 0.23 -1.75", "Ge -0.17 2.64 1.62", "Ge -2.52 -0.76 -1.65", "Ge 1.41 -0.96 2.87", "Ge 1.38 -1.00 -2.90", "Ge -2.47 -0.73 2.35", "Ge -0.17 2.58 -2.38", "Ge -3.68 0.09 0.31", "Ge -1.36 3.44 -0.35", "Ge 1.25 -3.23 1.77", "Ge 3.46 -0.05 -1.81", "Ge 2.18 3.26 1.04", "Ge -2.29 -3.18 -1.07", "Ge 3.38 2.38 -1.12", "Ge -1.05 -4.00 1.09", "Ge 3.59 0.00 2.41", "Ge 1.25 -3.38 -2.44"]}, "in_the_perfect_crystal": {"nearest_atoms": "2 Ge at 1.66 Å", "host_atoms_that_moved_over_0.3_bonds": 0, "Lowdin_charge_e": -0.07, "moment_added_to_the_cell_muB": 0.0, "charge_correction_eV": 0.04, "atoms": ["H 0.00 0.00 0.00", "Ge 0.00 -1.66 0.01", "Ge 0.00 1.66 0.01", "Ge 1.20 -2.11 -2.07", "Ge -1.20 2.12 -2.07", "Ge 2.40 2.11 0.01", "Ge -2.40 -2.11 0.00", "Ge 1.20 -2.11 2.08", "Ge -1.20 2.11 2.08", "Ge -0.01 -1.23 -4.02", "Ge 0.01 1.23 -4.02", "Ge 3.49 -1.23 -2.00", "Ge 3.48 1.23 -2.02", "Ge -3.49 1.23 -2.00", "Ge -3.48 -1.23 -2.02", "Ge 3.49 -1.23 2.01", "Ge 3.48 1.23 2.03", "Ge -3.50 1.23 2.01", "Ge -3.48 -1.23 2.03", "Ge -0.01 -1.23 4.03", "Ge 0.01 1.23 4.03"]}}, "notes_on_the_results": {"doubts": ["In r²SCAN the clean cell would itself take up charge at that Fermi level, so the neutral line isn't the true reference there.", "Our DFT code warned of gap_may_close in HSE06 and the dielectric-dependent r²SCAN hybrid."]}, "run_times": ["r²SCAN relaxation of the host alone in the dipole's cell, with a search for lower electronic states, in our DFT code (576 atoms): 391 s on 32 vCPUs (AMD EPYC).", "a search of a defect's sites and shapes, with the learned potential PET-MAD, 2 runs (576 atoms): 239 to 350 s each on 16 vCPUs (AMD EPYC, Intel Xeon).", "r²SCAN relaxation of the defect in the dipole's cell, with a search for lower electronic states, in our DFT code, 13 runs (577 atoms): 417 to 2,607 s each on 32 vCPUs (AMD EPYC, Intel Xeon).", "relaxations with a learned potential, and not DFT, 10 runs (577 atoms): 11 to 22 s each on one shared H100.", "r²SCAN relaxation of the host after the guest has left, in the dipole's cell, with a search for lower electronic states, in our DFT code (576 atoms): 649 s on 32 vCPUs (AMD EPYC).", "HSE06 single point of the defect in the dipole's cell, with a search for lower electronic states, in our DFT code, 3 runs (577 atoms): 51 to 56 s each on one H100.", "HSE06 single point of the host alone in the dipole's cell, with a search for lower electronic states, in our DFT code (576 atoms): 47 s on one H200.", "r²SCAN relaxation of carriers that the clean core traps, in the dipole's cell, with a search for lower electronic states, in our DFT code, 2 runs (576 atoms): 489 to 642 s each on 32 vCPUs (AMD EPYC).", "dielectric-dependent r²SCAN hybrid single point of the defect in the dipole's cell, with a search for lower electronic states, in our DFT code (577 atoms): 68 s on one H100.", "dielectric-dependent r²SCAN hybrid single point of the host alone in the dipole's cell, with a search for lower electronic states, in our DFT code (576 atoms): 63 s on one H100.", "r²SCAN relaxation of the host alone in the perfect supercell, with a search for lower electronic states, in our DFT code (576 atoms): 359 s on 32 vCPUs (AMD EPYC).", "r²SCAN relaxation of the defect in the perfect supercell, with a search for lower electronic states, in our DFT code, 7 runs (577 atoms): 368 to 1,236 s each on 32 vCPUs (AMD EPYC).", "HSE06 single point of the defect in the perfect supercell, with a search for lower electronic states, in our DFT code, 2 runs (577 atoms): 48 s each on one H200.", "HSE06 single point of the host alone in the perfect supercell, with a search for lower electronic states, in our DFT code (576 atoms): 46 s on one H200.", "dielectric-dependent r²SCAN hybrid single point of the defect in the perfect supercell, with a search for lower electronic states, in our DFT code (577 atoms): 63 s on one H200.", "dielectric-dependent r²SCAN hybrid single point of the host alone in the perfect supercell, with a search for lower electronic states, in our DFT code (576 atoms): 62 s on one H200."]}